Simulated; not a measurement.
{"formula": "SrRu2GeP", "space_group": "I4mm", "property": "Mössbauer parameters", "of": {"nucleus": "99Ru"}, "method": {"name": "r²SCAN", "program": "dft", "known_error": "In our tests its isomer shifts missed 11 measured ones by 0.06 mm/s on average, of a range of 1.9."}, "notes": ["The parameters are for atoms at rest. Velocities are for the γ ray of 89.4 keV. The coupling is eQVzz, for the excited level's tabulated quadrupole moment Q of +231 mb (Stone, IAEA, INDC(NDS)-0833, 2021).", "The isomer shift is against Ru metal, from the density at the nucleus by a straight line that is fitted to the measured shifts of 11 sites. Four of those are complex ions, which we calculated in salts of our own choice. We haven't compared this nucleus's calculated couplings with measured ones."], "values": {"sites": {"Ru": {"isomer_shift_mm_per_s": -0.46, "quadrupole_coupling_mm_per_s": 0.4, "Vzz_1e21_V_per_m2": 5.13, "asymmetry": 0.21, "Vzz_axis": "along c"}}}, "structure": {"cell": {"a": 4.168, "c": 10.617}, "sites": [["Sr", "2a", 0, 0, 0], ["Ru", "4b", 0, 0.5, 0.2417], ["Ge", "2a", 0, 0, 0.36], ["P", "2a", 0, 0, 0.6475]], "relaxed_in": "r²SCAN", "starting_structure": "a calculated one from the Open Quantum Materials Database"}, "ground_state": {"method": "r²SCAN", "program": "dft", "energy_above_hull_meV_per_atom": 0, "magnetic_order": "none"}, "notes_on_the_results": {"notes": ["By Löwdin's projections, Ru's d orbitals hold 7.52 electrons, and dxy + dx²−y² − (dxz + dyz)/2 − dz² is −0.23, with z along the axis of Vzz. These counts move charge from anions to cations, so they compare only between sites with like neighbours, and to about 0.03 electron. A positive imbalance makes Vzz more positive, but uneven p orbitals, which aren't counted, often outweigh it."]}, "run_times": {"this_property": ["r²SCAN single point with electric field gradients, 2 runs (5 atoms): 21 s (2,025 k-points) and 40 s (4,608 k-points) on 4 vCPUs (AMD EPYC).", "r²SCAN single point (5 atoms, 972 k-points): 17 s on 4 vCPUs (AMD EPYC).", "Together these used 5.2 vCPU-minutes."]}}